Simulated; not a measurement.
{"formula": "BaAu3Ga2", "space_group": "Cmcm", "property": "Bader charges", "method": {"name": "r²SCAN, with Bader's analysis of the density", "program": "our DFT code", "known_error": "In our tests on over 100 crystals, our DFT code's and VASP's mean charges of an element differed by 0.01 e in the median, and by about 0.3 e at most, in perchlorates, where our DFT code's match a calculation with all the electrons."}, "notes": ["Sites are numbered by element in the order of the structure's list, and are given only where an element's atoms differ by 0.05 e or more.", "A Bader charge is not an oxidation state: in a salt it's usually smaller, and in an alloy it also counts how the atoms share the space.", "Our own script averages the atoms' charges, and gives any maximum of the density on a bond between two like atoms of a non-metal or metalloid to those atoms.", "Electrons between the atoms, as in an electride, count as an atom's unless the density has a maximum there.", "The values leave out spin–orbit coupling."], "values": {"mean_charges_e": {"Ba": 1.36, "Au": -0.81, "Ga": 0.53}, "charges_of_unlike_sites_e": {"Au1": -0.76, "Au2": -0.83}, "mean_basin_volumes_Å3": {"Ba": 26.9, "Au": 25.3, "Ga": 14.7}}, "structure": {"cell": {"a": 10.988, "b": 8.527, "c": 5.643}, "sites": [["Ba", "4c", 0, 0.1757, 0.25], ["Au", "4c", 0, 0.5814, 0.25], ["Au", "8g", 0.1919, 0.7961, 0.25], ["Ga", "8e", 0.3041, 0, 0]], "relaxed_in": "r²SCAN", "starting_structure": "a calculated one from the Alexandria database"}, "ground_state": {"method": "r²SCAN", "program": "our DFT code", "energy_above_hull_meV_per_atom": 0, "magnetic_order": "none"}, "run_times": {"this_property": ["Our DFT code, r²SCAN single point with Bader charges (12 atoms, 360 k-points): 19 s on 16 vCPUs (AMD EPYC)."]}}